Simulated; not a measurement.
{"formula": "SrMg2Al", "space_group": "Cmcm", "property": "relaxed structure and formation energy", "method": {"name": "r²SCAN", "program": "dft", "known_error": "On alloys and other crystals with few anions or none in our tests, it missed measured formation enthalpies by 0.05 eV per atom and volumes by 1.5% on average. Its competing phases and elements may have used any of our builds. Put on one zero, their energies agreed within 0.13 meV per atom in nine of ten, but about one magnetic run in fifty ended in another state."}, "notes": ["A learned potential took the relaxation's first steps, and DFT finished it. No distortion of lower symmetry was looked for, except any that an order of spins or orbitals brings, so the crystal may be unstable against one.", "The hull is built from a list of measured and predicted phases of these elements, in the same method. Most of those were relaxed by a learned potential and then loosely by DFT, which in a few left the potential's cell as it was.", "The states at the Fermi level are averaged over about 0.1 eV.", "The formation energy is relative to fcc Sr (ferromagnetic in r²SCAN, unlike the real metal; the moments lower that metal by about 8 meV per Sr atom), hcp Mg and fcc Al.", "Our list of phases has no other structure of this formula, so none was compared."], "structure": {"cell": {"a": 4.732, "b": 11.712, "c": 7.943}, "sites": [["Sr", "4c", 0, 0.0693, 0.25], ["Mg", "8f", 0, 0.3529, 0.0581], ["Al", "4c", 0, 0.7841, 0.25]], "relaxed_in": "r²SCAN", "before_relaxation": {"source": "a calculated one from the Alexandria database", "space_group": "Cmcm", "cell": {"a": 4.758, "b": 11.693, "c": 7.912}, "sites": [["Sr", "4c", 0, 0.0712, 0.25], ["Mg", "8f", 0, 0.3567, 0.0576], ["Al", "4c", 0, 0.7856, 0.25]]}}, "values": {"formation_energy_eV_per_atom": -0.138, "energy_above_hull_meV_per_atom": 25, "cohesive_energy_eV_per_atom": 2.34, "band_gap_eV": 0.0, "states_at_fermi_level_per_eV_per_atom": 0.47, "unenhanced_sommerfeld_coefficient_mJ_per_K2_per_mol_of_atoms": 1.12, "density_g_per_cm3": 2.46, "volume_Å3_per_atom": 27.51, "magnetic_order": "none", "dimensions_of_bonding": 3, "is_polar": false, "nearest_neighbours_Å": {"Mg–Al": 2.93, "Sr–Al": 3.34}, "neighbours": {"Sr": "3 Al (1 at 3.34 and 2 at 3.45 Å), 10 Mg (4 at 3.52, 2 at 3.66 and 4 at 3.79 Å) and 2 Sr at 4.29 Å", "Mg": "3 Al at 2.93 Å, 4 Mg (1 at 3.05, 2 at 3.50 and 1 at 3.57 Å) and 5 Sr (2 at 3.52, 1 at 3.66 and 2 at 3.79 Å)", "Al": "6 Mg at 2.93 Å and 3 Sr (1 at 3.34 and 2 at 3.45 Å)"}, "lowest_mixture_of_other_formulas": [{"formula": "Sr6Mg23", "space_group": "Fm-3m", "share_of_atoms": 0.583, "formation_energy_eV_per_atom": -0.082, "structure_is_from": "the Materials Project"}, {"formula": "SrAl2", "space_group": "Imma", "share_of_atoms": 0.375, "formation_energy_eV_per_atom": -0.3, "structure_is_from": "the Materials Project"}, {"formula": "Sr2Mg17", "space_group": "P6_3/mmc", "share_of_atoms": 0.042, "formation_energy_eV_per_atom": -0.053, "structure_is_from": "the Materials Project"}], "energy_above_that_mixture_meV_per_atom": 25}, "notes_on_the_results": {"notes": ["The relaxed crystal is itself among the listed phases, one from Alexandria.", "No lower state came from starting with parallel or opposed spins."]}, "run_times": {"relaxation_and_ground_state": ["The learned potential PET-MAD, first guess at the structure, which DFT may not use (8 atoms): 16 s on 4 vCPUs (AMD EPYC).", "r²SCAN single point, 7 runs (8 atoms): from 7 s (192 k-points, light settings) to 17 s (162 k-points, spin-polarised, light settings) on 4 vCPUs (AMD EPYC), summing to 85 s.", "r²SCAN single point, 4 runs (16 atoms, 96 k-points, spin-polarised, light settings): 8 to 12 s each on 16 vCPUs (AMD EPYC), summing to 41 s.", "r²SCAN relaxation, 2 runs (8 atoms): 10 s (192 k-points, 5 steps) and 12 s (480 k-points, 4 steps) on 16 vCPUs (AMD EPYC).", "r²SCAN single point with band energies (8 atoms, 240 k-points, bands at 172 k-points): 7 s on 16 vCPUs (AMD EPYC).", "Together these used 25 vCPU-minutes."]}}